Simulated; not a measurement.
{"formula": "SmMnO3", "space_group": "Pnma", "property": "orbital make-up of the electronic states", "method": {"name": "r²SCAN+U (U = 1.7 eV on Mn), with Löwdin's projections of the states", "program": "our DFT code", "known_error": "In our tests on eleven compounds of Cr to Ni, VASP's U, which acts on other orbitals than our DFT code's, gave the d states 1 to 9 points more of the valence edge, in one made the lowest empty state another band's, and moved the d states' centre up by up to 0.4 eV and the anion's p down by up to 0.6 in the five where those were compared, while another choice of orbitals often changes a share by 10 to 60% of itself."}, "notes": ["Our DFT code projects the states on free atoms' orbitals, made orthogonal by Löwdin's method, and our own script averages over energy, so counts and shares are approximate.", "A shell's centre is the mean energy of the middle 80% of its filled states, over all its element's atoms, and its marks are the means around their 10% and 90% points. Its count includes its share of the bonds, so a formally empty shell has one too.", "What a shell has below the lowest energy that is counted, as in the 2s bands of N, O and F, is left out, so its count can be short.", "Energies are from the valence-band top, and states are counted down to −12 eV. A shell may have gaps between its marks, so its centre is a mean and needn't be a level. Weight in a distant band can pull a mark far out, and the centre too.", "The U lowers the filled states of the shell that it acts on and raises the empty ones, so these figures depend on its size.", "The shares of the highest filled and the lowest empty state are means over any states that are degenerate with them. Those within 0.3 eV can differ, since a flatter band nearby can outweigh that state.", "The rest of the states lies in shells that aren't named, such as most elements' outer s, or in no orbital, as between the atoms. Most metals' empty p shells aren't projected on, so their neighbours' counts and shares take in part of that weight.", "The d shell of Sm is wide enough to take in part of the neighbours' states, so its weight in the filled states can be too high.", "The remaining notes are on the crystal's structure and ground state.", "Sm is calculated as trivalent, with its 4f electrons held in the core, so their moment and levels are left out. Its PAW file is pslibrary's, regenerated with an added f projector that was set by agreement with VASP.", "Sm's empty 4f level may really lie below the conduction band, and narrow the gap.", "In our tests on oxides, the gap in r²SCAN with a U missed measured ones by 0.5 eV on average, and was about as often too wide as too narrow.", "r²SCAN+U can choose the wrong magnetic order, or give one to a crystal that really has none."], "caution": "The crystal's structure or ground state is in some doubt; see the notes after the results.", "structure": {"cell": {"a": 5.867, "b": 7.503, "c": 5.365}, "sites": [["Sm", "4c", 0.0781, 0.25, 0.4833], ["Mn", "4a", 0, 0, 0], ["O", "4c", 0.4709, 0.25, 0.6004], ["O", "8d", 0.1785, 0.5492, 0.7087]], "relaxed_in": "r²SCAN+U (U = 1.7 eV on Mn)", "starting_structure": "a measured one from the Crystallography Open Database"}, "values": {"filled_shells": {"Sm 5d": {"electrons_per_atom": 1.2, "centre_eV": -4.24, "lower_mark_eV": -6.0, "upper_mark_eV": -2.4}, "Mn 3d": {"electrons_per_atom": 4.9, "centre_eV": -4.22, "lower_mark_eV": -6.2, "upper_mark_eV": -1.5}, "O 2p": {"electrons_per_atom": 5.0, "centre_eV": -3.73, "lower_mark_eV": -5.9, "upper_mark_eV": -2.0}}, "shares_within_0.3_eV_of_the_valence_band_top_percent": {"O 2p": 51, "Mn 3d": 42, "Sm 5d": 1, "the rest": 6}, "shares_within_0.3_eV_of_the_conduction_band_bottom_percent": {"Mn 3d": 58, "O 2p": 28, "Sm 5d": 3, "the rest": 10}, "shares_of_the_highest_filled_state_percent": {"O 2p": 50, "Mn 3d": 42, "Sm 5d": 1, "the rest": 7}, "shares_of_the_lowest_empty_state_percent": {"Mn 3d": 61, "O 2p": 25, "Sm 5d": 3, "the rest": 11}, "other_spins_edge_below_the_valence_band_top_eV": 1.72, "other_spins_edge_above_the_conduction_band_bottom_eV": 1.97, "top_and_bottom_have_opposite_spins": false}, "ground_state": {"method": "r²SCAN+U", "program": "our DFT code", "energy_above_hull_meV_per_atom": 0, "magnetic_order_without_4f_moments": "ferromagnetic"}, "notes_on_the_results": {"notes": ["The remaining notes are on the crystal's structure and ground state.", "The gap depends on the magnetic order: on the k-points of the final runs in r²SCAN+U, an order with opposed spins at +4.5 meV per Mn has a gap about 1.0 eV wider than the given order's.", "The electrons with a U may settle in several states, and this is the lowest that a search found in this cell."]}, "run_times": {"this_property": ["Our DFT code, r²SCAN+U single point with density of states (20 atoms, 120 k-points, 880-point k-mesh for the density of states, spin-polarised): 73 s on 16 vCPUs (AMD EPYC)."]}}